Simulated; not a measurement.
{"material": "amorphous SiO₂/largely crystalline HfO₂ with an oxide layer of 75% Li and 25% Ba", "family": "dipole layers between amorphous silica and largely crystalline hafnia", "design": {"dopant": "Li", "codopant": "Ba", "share": 25}, "added_cations_1e14_per_cm2": {"Ba": 1.81, "Li": 5.44}, "method": "Learned potentials made this structure. NEP89 quenched the two films, and PET-MAD relaxed them, and then, with every mass set to 25 u, melted the middle of the stack at 5000 K, held it at 3200 K for 4.5 ps, cooled it to 1400 K in 9 ps and then to 100 K, and relaxed it. r²SCAN at 500 eV (PAW, Γ point, dipole correction) then relaxed it for up to 12 steps, towards 0.12 eV/Å. Atoms tagged 0 stayed where the potentials put them, and those tagged 2 moved as one body. The undoped stacks' and crystalline oxides' values were calculated beforehand in the DFT code, with the same PAW files. A threshold shift is the vacuum step of a blank, which is the same stack with a layer of HfO₂, less this stack's.", "check_against_measurements": "This method missed its check: for six elements, differences between mean shifts were 0.32 V off, where 0.25 was allowed and predicting no change gives 0.44. That supports a large change's direction, and not its size. The other quantities are unchecked. No measured shift was compared for Ba. No measured shift was compared for Li.", "limits": "There is no silicon channel, gate metal or fixed charge, and the layer was put at the interface by hand. The potentials have no explicit long-range electrostatics. PET-MAD's energies favour large dipoles more than r²SCAN's do, so it probably exaggerates differences between layers. The slab's free faces can set its gap. The melt's height is fixed by an assumed volume for each oxide, which the added thickness mostly repeats.", "note": "This is one small glass. Its step scatters from glass to glass by 0.6 to 1.2 V, depending on the layer, so only the mean of many is a prediction. A state's shares are as the DFT code divides it among the atoms, and another division would give other shares.", "zero_of_the_shifts": "The blank only adds HfO₂ to HfO₂, which should shift nothing, yet its vacuum step lies 0.26 ± 0.05 V from that of the stack with no layer, for an unknown cause. So the zero of these shifts is unsure by about that much, and those from the blank were mostly more negative than the measured ones.", "threshold_shift_of_all_cells_V": {"mean": -1.077, "standard_error": 0.077, "cells": 126, "mean_from_the_stack_with_no_layer": -0.805}, "r2SCAN": {"vacuum_step_hafnia_less_silica_eV": 0.792, "slab_gap_eV": 3.431, "highest_filled_state_shares": {"O": 0.95, "Si": 0.0, "Hf": 0.04, "Li": 0.0, "Ba": 0.0}, "lowest_empty_state_shares": {"O": 0.7, "Si": 0.26, "Hf": 0.0, "Li": 0.03, "Ba": 0.01}, "threshold_shift_V": -1.937, "largest_force_left_eV_per_angstrom": 0.168, "dopants": {"Ba": {"effective_coordination_number": 4.69, "oxygen_bond_angstrom": 2.671, "share_of_its_oxygens_on_Si": 0.6, "share_of_its_oxygens_on_Hf": 0.7}, "Li": {"effective_coordination_number": 2.82, "oxygen_bond_angstrom": 1.918, "share_of_its_oxygens_on_Si": 0.29, "share_of_its_oxygens_on_Hf": 0.71}}, "Si_O_Si_bridges": 44, "oxygens_on_one_Si": 8, "O_O_bonds": 0}, "structure_from_the_learned_potentials": {"cell_angstrom": [10.5, 10.5, 28.0], "elements": "O O O O O O O O O Si O O Si Si O Si Si Si O O O O O O O Si O O O O O Si O O O O O O O O O O Si Si Si O Si O O O Si O O O Si Si O O Si Si Si O Si O Si Si O O Si O Si Si O Hf O O Hf Hf Hf O O Hf Hf O O O O Hf O O O O Hf Hf Hf Hf Hf O O O O Hf Hf O O O Hf O Hf O O O Hf Hf O O Hf O O Hf O Hf O O O Hf Hf O O O O O O Hf O O O O O O O O O O Li O Li Ba Li O Li O Li O O Li Ba", "tags": "0110111011010100010100100010011100100001110011011111110100010000010011112111221212211112112211111122211222221222112122222212122111112212221211111111111111111", "positions_angstrom": [[2.528, 2.356, 7.849], [2.765, 8.154, 10.97], [9.266, 10.323, 10.806], [9.384, 2.866, 5.576], [2.315, 3.209, 12.506], [4.281, 4.69, 13.734], [0.432, 1.334, 12.388], [5.701, 1.542, 8.234], [4.413, 2.017, 13.311], [1.578, 7.481, 10.034], [9.777, 0.232, 5.846], [1.26, 6.038, 10.714], [1.121, 2.605, 8.623], [9.985, 0.022, 12.345], [4.651, 5.591, 5.306], [5.046, 5.304, 8.46], [5.757, 1.38, 6.621], [9.252, 9.026, 9.775], [10.267, 6.33, 7.661], [7.332, 2.437, 10.187], [6.161, 8.542, 7.964], [0.676, 4.146, 8.466], [6.66, 10.042, 14.953], [8.3, 8.687, 6.294], [2.06, 7.514, 8.447], [2.782, 2.344, 6.23], [3.979, 10.102, 12.225], [6.246, 7.569, 5.521], [6.214, 5.723, 7.429], [7.336, 6.08, 13.057], [0.115, 8.21, 10.092], [10.332, 5.394, 11.292], [2.756, 3.814, 5.542], [6.211, 10.37, 6.147], [4.835, 1.777, 10.726], [10.495, 1.789, 7.781], [9.468, 9.701, 8.3], [2.093, 6.323, 6.137], [4.251, 1.66, 6.008], [5.316, 9.012, 10.308], [1.317, 2.166, 10.151], [7.842, 8.157, 9.875], [6.706, 8.83, 6.467], [8.045, 3.649, 6.162], [4.254, 8.653, 11.471], [2.887, 2.985, 15.193], [3.29, 5.213, 6.125], [0.26, 9.226, 12.75], [10.438, 3.796, 11.614], [5.338, 6.576, 9.523], [3.413, 3.327, 13.731], [5.355, 3.974, 9.344], [8.767, 0.364, 13.379], [5.995, 7.392, 14.779], [1.117, 7.121, 7.176], [4.868, 0.983, 12.128], [1.428, 1.684, 5.581], [7.371, 4.934, 5.334], [9.78, 4.975, 8.428], [1.051, 2.644, 11.698], [6.162, 5.963, 5.823], [6.855, 2.518, 6.186], [9.676, 9.382, 6.729], [8.59, 4.231, 7.602], [10.389, 1.69, 6.15], [6.228, 7.981, 9.442], [3.717, 4.89, 7.655], [0.492, 8.458, 6.484], [7.298, 10.19, 13.524], [9.342, 5.369, 9.949], [5.868, 2.428, 9.588], [6.47, 7.402, 13.233], [3.38, 9.01, 22.694], [3.996, 6.374, 15.088], [9.06, 0.226, 16.713], [3.018, 7.728, 18.74], [1.631, 2.61, 22.264], [1.631, 7.859, 22.261], [8.899, 5.7, 14.751], [6.883, 6.57, 22.63], [2.549, 5.598, 16.238], [3.38, 5.195, 21.163], [5.131, 7.858, 22.262], [1.439, 9.588, 16.682], [9.873, 6.074, 12.652], [6.67, 2.302, 17.925], [7.071, 5.255, 18.947], [10.384, 10.445, 21.163], [10.484, 0.215, 19.052], [9.843, 7.532, 14.987], [10.379, 3.76, 22.687], [5.13, 9.325, 20.874], [10.393, 4.324, 17.314], [3.252, 3.928, 17.195], [4.715, 6.631, 18.475], [9.973, 8.993, 16.445], [7.054, 4.119, 17.192], [6.451, 7.692, 18.45], [10.382, 6.571, 22.63], [3.382, 1.32, 22.636], [1.632, 4.074, 20.872], [6.256, 8.663, 16.518], [5.193, 0.987, 18.534], [8.633, 9.329, 20.87], [1.633, 1.348, 20.682], [8.634, 6.6, 20.676], [8.631, 2.608, 22.257], [10.382, 9.012, 22.688], [8.648, 1.116, 18.406], [6.878, 3.758, 22.683], [5.128, 1.346, 20.676], [6.882, 1.319, 22.627], [8.45, 6.89, 18.521], [1.724, 9.184, 18.61], [5.131, 6.597, 20.678], [8.173, 8.208, 16.908], [5.129, 2.609, 22.257], [8.63, 4.077, 20.869], [8.636, 1.349, 20.674], [10.38, 5.194, 21.162], [1.634, 6.596, 20.678], [6.881, 10.442, 21.161], [9.016, 3.03, 17.709], [3.381, 3.761, 22.689], [8.602, 5.658, 16.886], [6.88, 5.194, 21.162], [3.381, 10.443, 21.167], [10.377, 8.053, 18.211], [5.146, 10.169, 17.094], [5.17, 4.961, 16.938], [10.5, 4.762, 15.306], [3.205, 0.052, 19.052], [1.634, 9.323, 20.87], [8.632, 7.861, 22.258], [7.024, 0.059, 19.067], [3.381, 6.569, 22.633], [10.381, 1.319, 22.633], [5.128, 4.075, 20.867], [3.426, 5.061, 18.977], [6.882, 9.01, 22.687], [2.7, 7.44, 14.223], [1.457, 3.25, 17.784], [7.548, 4.179, 15.154], [10.295, 5.468, 18.939], [9.563, 7.888, 13.116], [4.533, 7.568, 16.673], [1.611, 1.706, 18.898], [6.794, 3.654, 12.681], [8.703, 1.4, 9.684], [6.398, 0.634, 12.523], [1.726, 6.247, 18.885], [4.015, 2.145, 17.474], [1.21, 6.416, 15.092], [7.45, 8.677, 12.867], [5.048, 7.577, 12.395], [1.734, 8.24, 12.967], [3.311, 0.376, 15.519]]}, "structure_after_r2SCAN": {"cell_angstrom": [10.5, 10.5, 28.0], "elements": "O O O O O O O O O Si O O Si Si O Si Si Si O O O O O O O Si O O O O O Si O O O O O O O O O O Si Si Si O Si O O O Si O O O Si Si O O Si Si Si O Si O Si Si O O Si O Si Si O Hf O O Hf Hf Hf O O Hf Hf O O O O Hf O O O O Hf Hf Hf Hf Hf O O O O Hf Hf O O O Hf O Hf O O O Hf Hf O O Hf O O Hf O Hf O O O Hf Hf O O O O O O Hf O O O O O O O O O O Li O Li Ba Li O Li O Li O O Li Ba", "tags": "0110111011010100010100100010011100100001110011011111110100010000010011112111221212211112112211111122211222221222112122222212122111112212221211111111111111111", "positions_angstrom": [[2.528, 2.356, 7.849], [2.664, 8.1, 10.927], [9.145, 10.254, 10.826], [9.384, 2.866, 5.576], [2.181, 3.043, 12.356], [4.018, 4.522, 13.638], [0.054, 1.397, 12.376], [5.701, 1.542, 8.234], [4.249, 1.9, 13.257], [1.53, 7.433, 9.989], [9.777, 0.232, 5.846], [1.264, 5.937, 10.529], [1.121, 2.605, 8.623], [9.744, -0.011, 12.409], [4.651, 5.591, 5.306], [5.046, 5.304, 8.46], [5.757, 1.38, 6.621], [9.215, 8.994, 9.768], [10.267, 6.33, 7.661], [7.255, 2.395, 10.238], [6.161, 8.542, 7.964], [0.676, 4.146, 8.466], [6.208, 9.835, 14.822], [8.3, 8.687, 6.294], [2.06, 7.514, 8.447], [2.782, 2.344, 6.23], [3.776, 10.066, 12.121], [6.246, 7.569, 5.521], [6.214, 5.723, 7.429], [7.147, 5.982, 12.917], [0.081, 8.182, 10.074], [10.322, 5.46, 11.221], [2.756, 3.814, 5.542], [6.211, 10.37, 6.147], [4.715, 1.76, 10.67], [10.495, 1.789, 7.781], [9.468, 9.701, 8.3], [2.093, 6.323, 6.137], [4.251, 1.66, 6.008], [5.247, 8.935, 10.348], [1.126, 2.103, 10.136], [7.812, 8.126, 9.838], [6.706, 8.83, 6.467], [8.045, 3.649, 6.162], [4.11, 8.596, 11.467], [2.488, 2.74, 14.999], [3.29, 5.213, 6.125], [0.081, 9.261, 12.878], [10.333, 3.875, 11.613], [5.317, 6.563, 9.512], [3.189, 3.146, 13.64], [5.338, 3.962, 9.323], [8.476, 0.248, 13.405], [5.95, 7.11, 14.797], [1.117, 7.121, 7.176], [4.694, 0.913, 12.05], [1.428, 1.684, 5.581], [7.371, 4.934, 5.334], [9.78, 4.975, 8.428], [0.82, 2.614, 11.664], [6.162, 5.963, 5.823], [6.855, 2.518, 6.186], [9.676, 9.382, 6.729], [8.59, 4.231, 7.602], [10.389, 1.69, 6.15], [6.195, 7.972, 9.45], [3.717, 4.89, 7.655], [0.492, 8.458, 6.484], [7.002, 10.055, 13.481], [9.292, 5.394, 9.91], [5.81, 2.413, 9.601], [6.252, 7.292, 13.21], [2.592, 8.772, 22.52], [3.481, 6.132, 14.947], [8.4, 0.261, 16.478], [2.356, 7.442, 18.481], [0.844, 2.371, 22.09], [0.844, 7.62, 22.087], [8.034, 5.788, 14.917], [6.095, 6.331, 22.456], [1.948, 5.306, 15.846], [2.593, 4.956, 20.989], [4.344, 7.619, 22.088], [0.78, 9.455, 16.586], [10.062, 6.369, 12.471], [5.847, 2.082, 17.749], [6.166, 5.068, 18.834], [9.597, 10.206, 20.989], [9.636, -0.035, 18.848], [9.001, 7.609, 14.946], [9.591, 3.522, 22.513], [4.342, 9.086, 20.7], [9.588, 4.155, 17.192], [2.51, 3.7, 17.019], [4.086, 6.336, 18.311], [9.297, 9.002, 16.405], [6.281, 3.911, 17.146], [5.755, 7.504, 18.34], [9.594, 6.332, 22.456], [2.595, 1.082, 22.462], [0.844, 3.835, 20.698], [5.657, 8.549, 16.478], [4.382, 0.733, 18.355], [7.846, 9.09, 20.696], [0.846, 1.109, 20.508], [7.847, 6.361, 20.502], [7.844, 2.369, 22.083], [9.594, 8.773, 22.514], [7.854, 0.938, 18.244], [6.091, 3.52, 22.509], [4.34, 1.107, 20.502], [6.095, 1.08, 22.453], [7.786, 6.826, 18.483], [1.059, 8.872, 18.474], [4.344, 6.358, 20.504], [7.557, 8.343, 17.116], [4.342, 2.37, 22.083], [7.843, 3.838, 20.695], [7.849, 1.11, 20.5], [9.593, 4.955, 20.988], [0.846, 6.357, 20.504], [6.094, 10.204, 20.987], [8.197, 2.896, 17.651], [2.594, 3.523, 22.516], [7.769, 5.594, 16.901], [6.093, 4.955, 20.988], [2.594, 10.205, 20.993], [9.771, 7.795, 18.088], [4.393, 10.002, 16.806], [4.422, 4.732, 16.782], [9.676, 4.79, 15.234], [2.491, -0.229, 18.903], [0.846, 9.084, 20.696], [7.845, 7.622, 22.084], [6.236, -0.173, 18.857], [2.593, 6.33, 22.46], [9.594, 1.081, 22.46], [4.341, 3.837, 20.693], [2.66, 4.828, 18.776], [6.094, 8.771, 22.513], [2.325, 7.275, 13.997], [0.659, 3.08, 17.513], [6.835, 4.085, 15.144], [9.542, 5.261, 18.809], [9.227, 7.884, 13.117], [4.025, 7.335, 16.46], [0.857, 1.463, 18.669], [6.576, 3.469, 12.739], [8.653, 1.38, 9.834], [6.211, 0.518, 12.411], [0.973, 6.034, 18.715], [3.139, 1.902, 17.412], [0.625, 5.995, 14.665], [7.199, 8.568, 12.779], [4.808, 7.511, 12.454], [1.151, 7.787, 12.778], [2.552, 0.049, 15.184]]}, "run_times": ["melt and quench of 2 cells with the learned potential PET-MAD, 64 runs (157 atoms): 1,957 to 4,808 s each on 4 vCPUs (AMD EPYC, Intel Xeon).", "r²SCAN relaxation, 126 runs (157 atoms): 85 to 944 s each on 16 vCPUs (AMD EPYC, Intel Xeon).", "HSE06 single point, 4 runs (157 atoms): 383 to 562 s each on 16 vCPUs (AMD EPYC)."]}